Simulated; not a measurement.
{"formula": "Pb5Zr2Ti3O15", "space_group": "Pmm2", "property": "Raman spectrum", "method": {"name": "harmonic modes at Γ, from force constants, Born charges and Raman tensors by perturbation theory in r²SCAN, with Placzek's formula for a powder's areas at 532 nm and 300 K, off resonance", "program": "The DFT code, with our own scripts for the modes, their symmetries and their areas", "known_error": "In our tests on 40 insulators, half of 110 measured Raman lines were met within 1.4%, and nine in ten within 7%; the line of largest area was the one that is measured strongest in 8 of 10 crystals (whose spectra we took from memory), and no efficiency was set against a measured one."}, "notes": ["Strongest means of largest area. Widths aren't calculated, and a narrow line may stand taller.", "Only a few kinds of bond are examined in naming a mode's motion, so it may also stretch others.", "The vibrations are calculated without spin–orbit coupling, which can shift them with such heavy atoms.", "Stability away from Γ wasn't calculated.", "The remaining notes are on the crystal's structure and ground state.", "The gap in r²SCAN is typically 20 to 30% too narrow, by our tests."], "caution": "Some of these results are doubtful; see the notes after them.", "structure": {"cell": {"a": 3.986, "b": 19.749, "c": 4.356}, "sites": [["Pb", "1a", 0, 0, 0], ["Pb", "2g", 0, 0.2096, -0.0001], ["Pb", "2g", 0, 0.4034, -0.0016], ["Zr", "2h", 0.5, 0.1049, 0.4406], ["Ti", "1d", 0.5, 0.5, 0.447], ["Ti", "2h", 0.5, 0.3066, 0.4475], ["O", "1b", 0, 0.5, 0.3573], ["O", "1c", 0.5, 0, 0.3588], ["O", "1d", 0.5, 0.5, 0.8467], ["O", "2g", 0, 0.1051, 0.3404], ["O", "2g", 0, 0.3064, 0.3561], ["O", "2h", 0.5, 0.1039, 0.89], ["O", "2h", 0.5, 0.2108, 0.3495], ["O", "2h", 0.5, 0.3062, 0.8479], ["O", "2h", 0.5, 0.4034, 0.3455]], "relaxed_in": "r²SCAN", "starting_structure": "a calculated one from the Materials Project"}, "values": {"lines_allowed_by_symmetry": 72, "strongest_line_cm-1": 160, "strongest_line_percent_of_area": 15, "strongest_line_efficiency_1e-9_per_cm_per_sr": 630, "total_efficiency_1e-9_per_cm_per_sr": 4200, "lines": [{"frequency_cm-1": 15, "symmetry": "B1", "area_percent_of_strongest": null, "kinetic_energy_and_motion": "Pb 88%"}, {"frequency_cm-1": 35, "symmetry": "A2", "area_percent_of_strongest": null, "kinetic_energy_and_motion": "Pb 92%"}, {"frequency_cm-1": 44, "symmetry": "B1", "area_percent_of_strongest": null, "kinetic_energy_and_motion": "Pb 93%"}, {"frequency_cm-1": 46, "symmetry": "A1", "area_percent_of_strongest": null, "kinetic_energy_and_motion": "Pb 74%"}, {"frequency_cm-1": 47, "symmetry": "B2", "area_percent_of_strongest": null, "kinetic_energy_and_motion": "Pb 74%"}, {"frequency_cm-1": 52, "symmetry": "A2", "area_percent_of_strongest": "<1", "kinetic_energy_and_motion": "Pb 98%"}, {"frequency_cm-1": 56, "symmetry": "B1", "area_percent_of_strongest": 100, "kinetic_energy_and_motion": "Pb 36%, O 35%, Zr 29%"}, {"frequency_cm-1": 57, "symmetry": "B2", "area_percent_of_strongest": 76, "kinetic_energy_and_motion": "O 44%, Pb 37%"}, {"frequency_cm-1": 68, "symmetry": "A1", "area_percent_of_strongest": "<1", "kinetic_energy_and_motion": "Pb 93%"}, {"frequency_cm-1": 69, "symmetry": "B2", "area_percent_of_strongest": 1, "kinetic_energy_and_motion": "Pb 91%"}, {"frequency_cm-1": 71, "symmetry": "A1", "area_percent_of_strongest": 3, "kinetic_energy_and_motion": "Pb 89%"}, {"frequency_cm-1": 71, "symmetry": "B2", "area_percent_of_strongest": "<1", "kinetic_energy_and_motion": "Pb 86%"}, {"frequency_cm-1": 94, "symmetry": "B2", "area_percent_of_strongest": "<1", "kinetic_energy_and_motion": "Pb 85%"}, {"frequency_cm-1": 97, "symmetry": "A2", "area_percent_of_strongest": "<1", "kinetic_energy_and_motion": "Zr 49%, O 41%"}, {"frequency_cm-1": 99, "symmetry": "A1", "area_percent_of_strongest": "<1", "kinetic_energy_and_motion": "Pb 87%"}, {"frequency_cm-1": 106, "symmetry": "B1", "area_percent_of_strongest": 6, "kinetic_energy_and_motion": "O 46%, Ti 31%"}, {"frequency_cm-1": 117, "symmetry": "A2", "area_percent_of_strongest": "<1", "kinetic_energy_and_motion": "Ti 62%, O 20%"}, {"frequency_cm-1": 118, "symmetry": "B1", "area_percent_of_strongest": 1, "kinetic_energy_and_motion": "Ti 83%"}, {"frequency_cm-1": 131, "symmetry": "A1", "area_percent_of_strongest": 5, "kinetic_energy_and_motion": "O 36%, Zr 34%, Pb 25%"}, {"frequency_cm-1": 136, "symmetry": "B2", "area_percent_of_strongest": "<1", "kinetic_energy_and_motion": "Zr 40%, O 29%, Pb 23%"}, {"frequency_cm-1": 155, "symmetry": "B2", "area_percent_of_strongest": 6, "kinetic_energy_and_motion": "O 40%, Ti 23%, Zr 22%"}, {"frequency_cm-1": 157, "symmetry": "B1", "area_percent_of_strongest": 67, "kinetic_energy_and_motion": "Ti 49%, O 46%; stretches Ti–O"}, {"frequency_cm-1": 160, "symmetry": "A1", "area_percent_of_strongest": 100, "kinetic_energy_and_motion": "O 39%, Pb 30%, Ti 19%"}, {"frequency_cm-1": 171, "symmetry": "A1", "area_percent_of_strongest": 5, "kinetic_energy_and_motion": "O 57%, Ti 32%"}, {"frequency_cm-1": 182, "symmetry": "B2", "area_percent_of_strongest": 17, "kinetic_energy_and_motion": "Zr 36%, O 35%, Ti 15%"}, {"frequency_cm-1": 184, "symmetry": "A1", "area_percent_of_strongest": 7, "kinetic_energy_and_motion": "Zr 36%, O 32%, Ti 19%"}, {"frequency_cm-1": 186, "symmetry": "A2", "area_percent_of_strongest": "<1", "kinetic_energy_and_motion": "O 74%, Ti 19%; stretches Ti–O"}, {"frequency_cm-1": 196, "symmetry": "B2", "area_percent_of_strongest": 9, "kinetic_energy_and_motion": "O 84%"}, {"frequency_cm-1": 198, "symmetry": "A1", "area_percent_of_strongest": 4, "kinetic_energy_and_motion": "O 67%, Ti 18%"}, {"frequency_cm-1": 223, "symmetry": "B2", "area_percent_of_strongest": 13, "kinetic_energy_and_motion": "O 53%, Ti 29%"}, {"frequency_cm-1": 225, "symmetry": "B1", "area_percent_of_strongest": 6, "kinetic_energy_and_motion": "O 84%; stretches Ti–O"}, {"frequency_cm-1": 236, "symmetry": "A1", "area_percent_of_strongest": "<1", "kinetic_energy_and_motion": "O 50%, Ti 24%, Zr 22%"}, {"frequency_cm-1": 245, "symmetry": "B1", "area_percent_of_strongest": 3, "kinetic_energy_and_motion": "O 67%, Zr 30%"}, {"frequency_cm-1": 246, "symmetry": "B1", "area_percent_of_strongest": 14, "kinetic_energy_and_motion": "O 98%"}, {"frequency_cm-1": 250, "symmetry": "B2", "area_percent_of_strongest": "<1", "kinetic_energy_and_motion": "O 73%, Ti 22%"}, {"frequency_cm-1": 252, "symmetry": "A2", "area_percent_of_strongest": "<1", "kinetic_energy_and_motion": "O 77%, Zr 23%"}, {"frequency_cm-1": 271, "symmetry": "B1", "area_percent_of_strongest": 24, "kinetic_energy_and_motion": "O 93%"}, {"frequency_cm-1": 274, "symmetry": "A2", "area_percent_of_strongest": "<1", "kinetic_energy_and_motion": "O 94%"}, {"frequency_cm-1": 276, "symmetry": "A1", "area_percent_of_strongest": 14, "kinetic_energy_and_motion": "O 98%"}, {"frequency_cm-1": 286, "symmetry": "B2", "area_percent_of_strongest": 9, "kinetic_energy_and_motion": "O 93%"}, {"frequency_cm-1": 288, "symmetry": "A1", "area_percent_of_strongest": 14, "kinetic_energy_and_motion": "O 88%"}, {"frequency_cm-1": 289, "symmetry": "A1", "area_percent_of_strongest": 20, "kinetic_energy_and_motion": "O 97%"}, {"frequency_cm-1": 291, "symmetry": "B2", "area_percent_of_strongest": 12, "kinetic_energy_and_motion": "O 97%"}, {"frequency_cm-1": 294, "symmetry": "B2", "area_percent_of_strongest": "<1", "kinetic_energy_and_motion": "O 84%"}, {"frequency_cm-1": 296, "symmetry": "B1", "area_percent_of_strongest": "<1", "kinetic_energy_and_motion": "O 98%"}, {"frequency_cm-1": 299, "symmetry": "A1", "area_percent_of_strongest": 7, "kinetic_energy_and_motion": "O 97%"}, {"frequency_cm-1": 302, "symmetry": "B2", "area_percent_of_strongest": 1, "kinetic_energy_and_motion": "O 82%, Zr 17%"}, {"frequency_cm-1": 307, "symmetry": "A1", "area_percent_of_strongest": 3, "kinetic_energy_and_motion": "O 78%, Zr 20%"}, {"frequency_cm-1": 317, "symmetry": "B2", "area_percent_of_strongest": "<1", "kinetic_energy_and_motion": "O 88%"}, {"frequency_cm-1": 327, "symmetry": "A2", "area_percent_of_strongest": "<1", "kinetic_energy_and_motion": "O 100%"}, {"frequency_cm-1": 359, "symmetry": "A1", "area_percent_of_strongest": 1, "kinetic_energy_and_motion": "O 72%, Ti 27%"}, {"frequency_cm-1": 373, "symmetry": "B2", "area_percent_of_strongest": "<1", "kinetic_energy_and_motion": "O 71%, Ti 29%"}, {"frequency_cm-1": 385, "symmetry": "A1", "area_percent_of_strongest": 2, "kinetic_energy_and_motion": "O 69%, Ti 29%"}, {"frequency_cm-1": 406, "symmetry": "A1", "area_percent_of_strongest": "<1", "kinetic_energy_and_motion": "O 75%, Zr 21%"}, {"frequency_cm-1": 417, "symmetry": "B1", "area_percent_of_strongest": 1, "kinetic_energy_and_motion": "O 100%; stretches Ti–O"}, {"frequency_cm-1": 432, "symmetry": "B2", "area_percent_of_strongest": 1, "kinetic_energy_and_motion": "O 79%, Ti 17%"}, {"frequency_cm-1": 441, "symmetry": "A2", "area_percent_of_strongest": "<1", "kinetic_energy_and_motion": "O 100%; stretches Ti–O"}, {"frequency_cm-1": 455, "symmetry": "B1", "area_percent_of_strongest": 25, "kinetic_energy_and_motion": "O 100%; stretches Ti–O"}, {"frequency_cm-1": 468, "symmetry": "A1", "area_percent_of_strongest": 3, "kinetic_energy_and_motion": "O 71%, Ti 25%"}, {"frequency_cm-1": 498, "symmetry": "B2", "area_percent_of_strongest": "<1", "kinetic_energy_and_motion": "O 58%, Ti 41%"}, {"frequency_cm-1": 523, "symmetry": "B2", "area_percent_of_strongest": 19, "kinetic_energy_and_motion": "O 92%; stretches Ti–O"}, {"frequency_cm-1": 557, "symmetry": "B2", "area_percent_of_strongest": 5, "kinetic_energy_and_motion": "O 93%"}, {"frequency_cm-1": 568, "symmetry": "A1", "area_percent_of_strongest": 14, "kinetic_energy_and_motion": "O 94%"}, {"frequency_cm-1": 604, "symmetry": "A2", "area_percent_of_strongest": "<1", "kinetic_energy_and_motion": "O 93%"}, {"frequency_cm-1": 608, "symmetry": "B1", "area_percent_of_strongest": 5, "kinetic_energy_and_motion": "O 93%"}, {"frequency_cm-1": 662, "symmetry": "A1", "area_percent_of_strongest": 5, "kinetic_energy_and_motion": "O 85%; stretches Ti–O"}, {"frequency_cm-1": 670, "symmetry": "B2", "area_percent_of_strongest": 3, "kinetic_energy_and_motion": "O 81%, Ti 17%; stretches Ti–O"}, {"frequency_cm-1": 689, "symmetry": "A1", "area_percent_of_strongest": 4, "kinetic_energy_and_motion": "O 80%, Ti 18%; stretches Ti–O"}, {"frequency_cm-1": 701, "symmetry": "B2", "area_percent_of_strongest": 1, "kinetic_energy_and_motion": "O 93%"}, {"frequency_cm-1": 730, "symmetry": "A1", "area_percent_of_strongest": 15, "kinetic_energy_and_motion": "O 85%; stretches Ti–O"}, {"frequency_cm-1": 734, "symmetry": "B2", "area_percent_of_strongest": "<1", "kinetic_energy_and_motion": "O 87%; stretches Ti–O"}, {"frequency_cm-1": 736, "symmetry": "A1", "area_percent_of_strongest": 9, "kinetic_energy_and_motion": "O 86%; stretches Ti–O"}], "optical_modes_by_where_symmetry_allows_them": {"Raman": "10A2", "Raman and infrared": "24A1 + 14B1 + 24B2"}, "mean_electronic_permittivity": 5.81}, "ground_state": {"method": "r²SCAN", "program": "dft", "energy_above_hull_meV_per_atom": 27, "magnetic_order": "none"}, "notes_on_the_results": {"notes": ["Its lines under 50 cm⁻¹ aren't counted among the strongest, in the shares or in the efficiencies. They lie close to the laser's own line, and their areas go nearly as the inverse square of an unsure frequency. As calculated, and in percent of the strongest line above 50 cm⁻¹, those areas are 91 at 15, under 1 at 35, under 1 at 44, under 1 at 46 and 3 at 47 cm⁻¹.", "The line at 56 cm⁻¹ is 100% as strong as the strongest, so a small error could make them change places.", "In the vibration at 160 cm⁻¹, with the largest move of an atom taken as 0.1 Å, the first-order changes of length include −0.02 to +0.03 Å for Zr–O (1.96 to 2.13 Å long, and changing most at 2.10) and −0.08 to +0.08 Å for Pb–O (2.46 to 2.92 Å long, and changing most at 2.92).", "For the three strongest lines above 50 cm⁻¹, the sites with at least 15% of the kinetic energy are: none in the A1 line at 160 cm⁻¹; Zr (29%), Pb2 (18%) and Pb3 (16%) in the B1 line at 56 cm⁻¹; Pb1 (17%) and Pb2 (16%) in the B2 line at 57 cm⁻¹. An element's sites are numbered in the structure's order.", "With a least direct gap of only 2.46 eV in r²SCAN, the Raman strengths are rough, and in our test a gap of 1.2 eV gave ZnO the wrong strongest line. They grow fast as a gap narrows, so any error in the gap shows in them, and a laser of 2.33 eV that is near the real gap, or above it, gives other strengths, by resonance.", "The lowest frequency is too near zero to tell whether the crystal would distort, since for such a vibration a real one under 20 cm⁻¹ can't be told from an imaginary one.", "The polar mode at 15 cm⁻¹ is so soft that a small error in the forces would move it far.", "Polar modes are given at their transverse frequencies, with only the Raman area that is scattered within about 15 cm⁻¹ of those. Their longitudinal and oblique waves scatter at other frequencies, up to 818 cm⁻¹, and are left out of the lines, the total and the shares."]}, "run_times": {"this_property": ["r²SCAN DFPT Γ-point phonons, permittivity and Born charges with their ground state (25 atoms, 40 k-points, further k-points of its own for the field's response): 2.0 min on 16 vCPUs (AMD EPYC).", "r²SCAN DFPT Γ-point phonons with their ground state (25 atoms, 180 k-points): 5.2 min on 16 vCPUs (AMD EPYC).", "r²SCAN DFPT Raman tensors and χ⁽²⁾ with their ground state (25 atoms, 72 k-points, further k-points of its own for the field's response): 5.8 min on 16 vCPUs (AMD EPYC).", "Together these used 3.5 vCPU-hours."]}}